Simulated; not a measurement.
{"formula": "GaAl3N4", "space_group": "Pmn2_1", "property": "band gap", "method": {"name": "HSE06, without phonons or spin–orbit coupling, but for the values that name the coupling", "program": "dft"}, "values": {"band_gap_eV": 4.96, "gap_type": "direct", "valence_top_at": "Γ", "conduction_bottom_at": "Γ", "least_direct_gap_eV": 4.96, "band_gap_with_spin_orbit_eV": 4.96}, "measured": ["Measured on Al0.75Ga0.25N (alloy, wurtzite, P63mc): band gap 5.25 eV (film, 300 K, deep-UV photoluminescence).", "Measured on Al3GaN4 (alloy, P63mc): band gap 5.2 eV (film, doped, 295 K, photoluminescence)."], "structure": {"cell": {"a": 6.248, "b": 5.41, "c": 5.039}, "sites": [["Ga", "2a", 0, 0.1661, 0], ["Al", "2a", 0, 0.8314, 0.4996], ["Al", "4b", 0.2499, 0.3339, 0.4995], ["N", "2a", 0, 0.1651, 0.3899], ["N", "2a", 0, 0.8248, 0.876], ["N", "4b", 0.2444, 0.6631, 0.3758]], "relaxed_in": "r²SCAN", "starting_structure": "a calculated one from the Alexandria database"}, "ground_state": {"method": "r²SCAN", "program": "dft", "energy_above_hull_meV_per_atom": 2, "band_gap_eV": 4.18, "magnetic_order": "none"}, "notes_on_the_results": {"notes": ["Spin–orbit coupling doesn't change the gap in r²SCAN on this structure, and so is taken not to change HSE06's."], "on_the_method": {"known_error": "In our tests on crystals other than halides to which it gave 4 to 6 eV, HSE06 missed 14 measured band gaps by 0.4 eV on average, nearly always too narrow, and 28 edges of absorption by as much, either way."}}, "run_times": {"this_property": ["HSE06 single point with band energies (16 atoms, 36 k-points, bands at 2 k-points): 15 s on 16 vCPUs (AMD EPYC).", "r²SCAN+SOC single point with band energies (16 atoms, 54 k-points, with a search for the band edges over many further k-points): 25 s on 16 vCPUs (AMD EPYC).", "Together these used 11 vCPU-minutes.", "Of these, the runs added for a study of the band edges with spin–orbit coupling (methods run: r²SCAN+SOC) used 6.7 vCPU-minutes.", "A calculation may also rest on runs that weren't added for it."]}}